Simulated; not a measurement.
{"formula": "Li2BeGeSe4", "space_group": "I-4", "property": "relaxed structure and formation energy", "method": {"name": "r²SCAN", "program": "dft", "known_error": "On compounds other than oxides and halides in our tests, it missed measured formation enthalpies by 0.06 eV per atom and volumes by 1.6% on average. Its competing phases and elements may have used any of our builds. Put on one zero, their energies agreed within 0.13 meV per atom in nine of ten, but about one magnetic run in fifty ended in another state."}, "notes": ["A learned potential took the relaxation's first steps, and DFT finished it. No distortion of lower symmetry was looked for, except any that an order of spins or orbitals brings, so the crystal may be unstable against one.", "The hull is built from a list of measured and predicted phases of these elements, in the same method. Most of those were relaxed by a learned potential and then loosely by DFT, which in a few left the potential's cell as it was.", "A label such as Li1 counts that element's sites, in the structure's order.", "The formation energy is relative to bcc Li, hcp Be, diamond Ge and trigonal Se.", "Our list of phases has no other structure of this formula, so none was compared.", "The gap in r²SCAN is typically 20 to 30% too narrow, by our tests."], "structure": {"cell": {"a": 5.821, "c": 10.22}, "sites": [["Li", "2a", 0, 0, 0], ["Li", "2c", 0, 0.5, 0.25], ["Be", "2b", 0, 0, 0.5], ["Ge", "2d", 0, 0.5, 0.75], ["Se", "8g", 0.2148, 0.2436, 0.6176]], "relaxed_in": "r²SCAN", "before_relaxation": {"source": "a calculated one, made by putting other elements into a structure from the Materials Project or the Crystallography Open Database and relaxing it with the learned potential PET-OMat", "space_group": "I-4", "cell": {"a": 5.807, "c": 10.502}, "sites": [["Li", "2a", 0, 0, 0], ["Li", "2c", 0, 0.5, 0.25], ["Be", "2b", 0, 0, 0.5], ["Ge", "2d", 0, 0.5, 0.75], ["Se", "8g", 0.2168, 0.2417, 0.6172]]}}, "values": {"formation_energy_eV_per_atom": -0.928, "energy_above_hull_meV_per_atom": 0, "cohesive_energy_eV_per_atom": 3.55, "band_gap_eV": 2.3, "gap_is_direct": false, "least_direct_gap_eV": 2.7, "density_g_per_cm3": 3.95, "volume_Å3_per_atom": 21.65, "magnetic_order": "none", "dimensions_of_bonding": 3, "is_polar": false, "nearest_neighbours_Å": {"Be–Se": 2.24, "Ge–Se": 2.37, "Li–Se": 2.54}, "neighbours": {"Li1": "4 Se at 2.54 Å [LiSe₄ tetrahedron, angles 103 to 123°]", "Li2": "4 Se at 2.57 Å [LiSe₄ tetrahedron, angles 106 to 116°]", "Be": "4 Se at 2.24 Å [BeSe₄ tetrahedron, angles 107 to 115°]", "Ge": "4 Se at 2.37 Å [GeSe₄ tetrahedron]", "Se": "1 Be at 2.24 Å, 1 Ge at 2.37 Å and 2 Li at 2.54 and 2.57 Å"}, "shortest_distances_of_other_pairs_Å": {"Li–Li": 3.87, "Li–Be": 3.87, "Li–Ge": 3.87, "Be–Ge": 3.87}, "lowest_mixture_of_other_formulas": [{"formula": "Li4GeSe4", "space_group": "P4_2/nmc", "share_of_atoms": 0.562, "formation_energy_eV_per_atom": -1.101, "structure_is_by_analogy": true}, {"formula": "BeSe", "space_group": "F-43m", "share_of_atoms": 0.25, "formation_energy_eV_per_atom": -0.939, "structure_is_from": "the Materials Project"}, {"formula": "GeSe2", "space_group": "P2_1/c", "share_of_atoms": 0.188, "formation_energy_eV_per_atom": -0.317, "structure_is_from": "the Materials Project"}], "energy_above_that_mixture_meV_per_atom": -14}, "notes_on_the_results": {"notes": ["Through its 4 Se, each Li shares corners with 4 Li (Li–Se–Li 99°), 4 Be and 4 Ge. Through its 4 Se, Be shares corners with 8 Li and 4 Ge. Through its 4 Se, Ge shares corners with 8 Li and 4 Be.", "The relaxed crystal is itself among the listed phases, one from Alexandria.", "No moments survive from a start with parallel spins.", "The band gap is indirect, from Γ to the zone-boundary point k = (0, 0, 1). The least direct gap lies at Γ. Here k is in the reciprocal axes of the conventional cell."]}, "run_times": {"relaxation_and_ground_state": ["The learned potential PET-MAD, first guess at the structure, which DFT may not use (8 atoms): 14 s on 4 vCPUs (AMD EPYC).", "r²SCAN single point, 2 runs (8 atoms): 7 s (4×4×4 k-mesh, spin-polarised) and 13 s (245 k-points) on 4 vCPUs (Intel Xeon 6975P-C).", "r²SCAN relaxation (8 atoms, 4×4×4 k-mesh, 5 steps): 11 s on 4 vCPUs (Intel Xeon 6975P-C).", "r²SCAN single point with band energies, 2 runs (8 atoms, 4×4×4 k-mesh): 5 s (bands at 11 k-points) and 9 s (bands at 63 k-points) on 4 vCPUs.", "Together these used 3.9 vCPU-minutes."]}}